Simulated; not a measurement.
{"formula": "Y5Te3", "space_group": "P6_3/mcm", "property": "Bader charges", "method": {"name": "r²SCAN+rVV10, with Bader's analysis of the density", "program": "our DFT code", "known_error": "In our tests on over 100 crystals, our DFT code's and VASP's mean charges of an element differed by 0.01 e in the median, and by about 0.3 e at most, in perchlorates, where our DFT code's match a calculation with all the electrons."}, "notes": ["Sites are numbered by element in the order of the structure's list, and are given only where an element's atoms differ by 0.05 e or more.", "A Bader charge is not an oxidation state: in a salt it's usually smaller, and in an alloy it also counts how the atoms share the space.", "Our own script averages the atoms' charges, and gives any maximum of the density on a bond between two like atoms of a non-metal or metalloid to those atoms.", "Electrons between the atoms, as in an electride, count as an atom's unless the density has a maximum there.", "The values leave out spin–orbit coupling."], "values": {"mean_charges_e": {"Y": 1.12, "Te": -1.86}, "charges_of_unlike_sites_e": {"Y1": 1.02, "Y2": 1.18}, "mean_basin_volumes_Å3": {"Y": 20.6, "Te": 37.3}}, "structure": {"cell": {"a": 9.003, "c": 6.13}, "sites": [["Y", "4d", "1/3", "2/3", 0], ["Y", "6g", 0.2568, 0, 0.25], ["Te", "6g", 0.6165, 0, 0.25]], "relaxed_in": "r²SCAN+rVV10", "starting_structure": "a calculated one from the Alexandria database"}, "ground_state": {"method": "r²SCAN+rVV10", "program": "our DFT code", "energy_above_hull_meV_per_atom": 95, "magnetic_order": "none"}, "run_times": {"this_property": ["Our DFT code, r²SCAN+rVV10 single point with Bader charges (16 atoms, 288 k-points): 18 s on 16 vCPUs (AMD EPYC)."]}}